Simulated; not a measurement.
{"formula": "BaBi2O6", "space_group": "P-31m", "property": "point defect", "of": {"defect": "Bi on Ba's site"}, "method": {"name": "r²SCAN supercell at one k-point, searched from several starting structures in PBEsol, relaxed in VASP, given its energies by single points in our DFT code, corrected for its size, and set against HSE06's band edges", "program": "VASP 6.6.1 for the supercells' structures, with our DFT code for their energies, our DFT code for the band edges and the permittivity, and pydefect 0.10.1 for the correction", "known_error": "This sort of defect wasn't checked systematically, but donors' levels deeper than 0.1 eV were 0.4 eV from measured ones on average, and anion vacancies' 0.6 eV; formation energies were 0.5 eV off for Schottky and Frenkel pairs, nearly all in halides, and a like calculation of neutral oxygen vacancies was 0.8 eV off. All those tests but the oxygen vacancies' had VASP's energies for the supercells, and not our DFT code's. The cells weren't relaxed again in our DFT code, which would usually change the energies only slightly."}, "notes": ["Charges from +3 to +1 were calculated, in a supercell of 54 atoms whose images lie 9.7 Å apart. There, at one mean-value k-point, away from Γ, VASP relaxed nine defect structures with PBEsol, and then, with r²SCAN, the best at each charge that the defect held. A relaxation stops, often at its first step in the second functional, once it is predicted to gain under 4 meV more in the first or 8 meV in the second, and that gain is counted. One that runs out of steps may have up to 50 meV left. The size correction (after Kumagai and Oba) uses a static permittivity of 8.3 to 13.0 by axis.", "Only the nearest neighbours are listed, so longer bonds may be left out. In such a compound of Bi, HSE06's gap may be too wide as well as too narrow, and the levels' depths err with it. The edges' error also passes into the formation energies of charged states, and of those with a shallow or localised carrier.", "The remaining notes are on the crystal's structure and ground state.", "The gap in r²SCAN is typically 20 to 30% too narrow, by our tests."], "caution": "Some of these results are doubtful; see the notes after them.", "values": {"host_band_gap_eV": 2.82, "stable_charges": null, "transition_levels": [{"charges": "+1/0", "above_valence_band_eV": null, "below_conduction_band_eV": null}], "formation_energy_with_fermi_level_at_valence_band_top_eV": {"+1": -0.75, "0": null}, "formation_energy_with_fermi_level_in_mid_gap_eV": 0.66, "growth_for_these_energies": {"chemical_potentials_from_elements_at_0_K_eV": {"Bi": -3.02, "Ba": -6.51}, "in_equilibrium_with": ["solid Ba₂Bi₂O₇ (structure by analogy)", "solid Bi₄O₇ from the Materials Project"]}}, "structure": {"cell": {"a": 5.606, "c": 5.779}, "sites": [["Ba", "1a", 0, 0, 0], ["Bi", "2d", "1/3", "2/3", 0.5], ["O", "6k", 0.3805, 0, 0.295]], "relaxed_in": "r²SCAN", "starting_structure": "a calculated one, made by putting other elements into a structure from the Materials Project or the Crystallography Open Database and relaxing it with the learned potential PET-OMat"}, "ground_state": {"method": "r²SCAN", "program": "our DFT code", "energy_above_hull_meV_per_atom": 0, "magnetic_order": "none"}, "notes_on_the_results": {"notes": ["Aligned by the mean electrostatic potential, HSE06's valence-band top lies 0.74 eV below r²SCAN's, and its conduction-band bottom 0.20 eV above r²SCAN's, whose gap is 1.87 eV with the supercell's settings. These values leave out spin–orbit coupling, which widens the ground state's gap by 0.03 eV. Unless it is said below, a deep level stays put while those edges move, so its depth changes by that edge's shift.", "The formation energies and levels are from single points in our DFT code with r²SCAN, at the same k-point, on the structures that VASP relaxed: the perfect cell's and the defect's at charges of +3, +2 and +1. The elements' energies are our DFT code's too, as the chemical potentials are. The structures, the spins, the orbitals that decide which states count, the trapped electron's binding and the band masses are VASP's. So are r²SCAN's own gap and band edges above.", "The level (+1/0) isn't settled: at a charge of 0, the search for a trapped electron found only one that has at most a quarter of its orbital on any one atom, and whose depth this method can't give. Such a carrier can still be a small polaron that one atom shares with its neighbours. By r²SCAN or r²SCAN+rVV10, with the self-interaction taken out, most that we examined had over two thirds of their orbital on seven atoms. It isn't known whether the defect can turn negative.", "At a charge of +1, it has 6 O at 2.50 to 2.55 Å, where Ba had 6 O at 2.73 Å.", "By these energies the crystal can't form from O₂ at 1000 K and 1 bar (−1.10 eV for O), so the growth that needs the least of that gas is taken, whether or not it is the best.", "This method gives each carrier all of its band edge's move from r²SCAN to HSE06, or none of it, though a carrier may really take a part. Carriers in a wide orbital are given all of it, which raises the calculated state by 1.5 eV at a charge of +3 and 0.7 eV at +2, and may be too much. So the energy at a charge of +3 or +2 turns on that, and isn't settled. That leaves the list of stable charges unsettled.", "These further numbers aren't settled. At a charge of 0 the search for a trapped electron found one that is bound by 0.43 eV, but only 22% of it lies on its leading atom. The distortion that traps the electron costs 0.90 eV, so that its light would peak at 1.49 eV.", "These numbers aren't settled, and are only for information. The charges that came out stable are +1 and 0.", "With the Fermi level near enough to the valence-band top its energy may be below zero, and if so it would form until it had pushed the Fermi level back.", "At one or more charges, the potentials at the distant atoms, on which the correction for the supercell's size is aligned, disagree among themselves. So that correction is unusually uncertain there, and the values that it's likeliest to spoil aren't given.", "The remaining notes are on the crystal's structure and ground state.", "Learned potentials relaxed some other structures of this formula and put them higher, and DFT didn't calculate them, so one may still be lower."]}, "run_times": {"this_property": ["Our DFT code, HSE06 single point with band energies (9 atoms, 4×4×4 k-mesh, bands at 2 k-points): 25 s on 16 vCPUs (AMD EPYC).", "Our DFT code, r²SCAN single point with band energies (9 atoms, 5×5×5 k-mesh, bands at 4 k-points): 10 s on 4 vCPUs (AMD EPYC).", "Our DFT code, r²SCAN DFPT Γ-point phonons, permittivity and Born charges with their ground state (9 atoms, 5×5×5 k-mesh, further k-points of its own for the field's response): 27 s on 16 vCPUs (AMD EPYC).", "pydefect, finite-size charge corrections, 16 runs: 2 to 4 s each on 4 vCPUs, summing to 35 s.", "Our DFT code, r²SCAN single point, 4 runs (54 atoms, 1 k-point): from 11 s (charged cell) to 33 s (spin-polarised, charged cell) on 4 vCPUs (Intel Xeon), summing to 84 s.", "Its runs, timed or not, include those on the perfect crystal, and any on an element, but not those behind its hull of competing phases."]}}